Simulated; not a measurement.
{"kind": "the pinning of a ferroelectric domain wall by a point defect", "material": "BaTiO₃", "phase": "the tetragonal perovskite (P4mm), whose non-polar parent is cubic", "condition": "a bulk crystal with a and b held at SrTiO₃'s measured lattice constant (doi:10.1007/s002690000103) and c relaxed, as in an epitaxial film", "wall": "180° wall on (100)", "defect": "a vacancy of O, with a charge of +2", "site": "at (0.5, 0.5, 0) of the non-polar parent's cell", "method": "Plane-wave PAW DFT at 0 K, with no applied field and no zero-point energy, in our DFT code, whose builds are named with the runs below. The main method is r²SCAN+rVV10, on whose forces the structures were relaxed. The periodic cell has 180 sites and two walls, and is 35 Å long. Its vectors are held at the clean cell's, midway through a step. The defect repeats every 7.8 Å along the wall, one to 65 Å², and every energy is for that area. A uniform background balances its charge, with no correction. Its images make a charged sheet, whose field can attract a wall that is more polarisable than a domain. One wall was put at 4 places, 3.9 Å apart. At each, the defect began on its own site, wherever the switching had carried that, and its diffusion wasn't searched. Deep in a domain the defect lies 9.7 Å or more from either wall. Each time DFT relaxed it, the learned potential PET-MAD then relaxed 11 shaken copies, and DFT tried the lowest other forms that it found, and those from the wall's other places, if any. A wall's stated distance leaves out any slide or lean of under a fifth of a step. At its lowest place, the host's moves and any empty site count from a clean cell whose wall lies only about there, which can shift them by 0.1 Å or more. A climbing elastic band joins each place to the next. It began on the clean wall's path, and on another too where PET-MAD found a lower one from other orders of the moving rows. The wall was held flat, so that all the rows of atoms in one plane reverse together, and PET-MAD proposed the band's steps. A wall that moves row by row meets lower barriers. The values in r²SCAN, PBEsol, LDA and HSE06 are single points on the main method's structures, which tend to agree better than separate relaxations would. In one test such points' barriers in the LDA and HSE06 changed by 15 mJ/m² with the cell's length, or about a fifth of a typical 180° wall's. Our DFT code's energies are on a shifted 3×3×1 k-mesh, where the relaxations and the images of the bands had 2×2×1, at a cutoff of 540 eV (510 in HSE06). Its search for lower electronic states was on for each of those points, which were closed shells, without spin.", "numerical_checks": "For 55 cases in AlN, GaN and ZnO, a cell of 1.5 or 2 times the area, with longer columns, changed 54 bindings by 0.012 eV on average (7% of their mean size, and 0.15 eV at most, though some under 0.04 eV rose by half or more), and one by 0.22 eV, or 46% (GaN's N vacancy with a charge of +3, which took another form in the wider cell). But the barrier through the defect, less the clean wall's, fell in 46 of the 47 that have one, on average by about 100% of its mean size, and in nine enough to change its sign. For three defects in PbTiO₃, at 2.25 times the area, those two changes were 27% and 87%. For six at HfO₂'s Pbca wall, at twice the area, they were 7% and 104%, and for a charged vacancy the second changed sign. At another of HfO₂'s (010) walls three bindings fell by 8 to 38%, most for a charged vacancy that had held the wall partway through a step. So barriers, and such bindings, hold only for the cell that is named. Other walls of fluorites, and the niobates, hadn't been compared so. In 16 cases VASP's bindings on the same structures differed by 4% on average. Three times as many shaken copies changed none of 15 defects in AlN, HfO₂ and PbTiO₃ by over 1 meV, but shakes can miss a lower form altogether. Only fluorites can have had such starts, and the method says if they did. ", "series": ["The 180° wall on (100), in BaTiO₃, a bulk crystal with a and b held at SrTiO₃'s measured lattice constant (doi:10.1007/s002690000103) and c relaxed, as in an epitaxial film, with a defect at (0.5, 0.5, 0) of the non-polar parent's cell, in a supercell of 180 sites, changing the defect"], "lab_check": "No measured barrier or binding energy was found, nor any directly measured wall energy, so those are unchecked. The check on walls' widths was missed. In the main method PbTiO₃'s 90° wall has a width 2ξ of 3.5 Å, against 10 to 15 Å imaged at room temperature (65 to 77% less), and its energy of 70 mJ/m² is 40% above an estimate from those images (both as quoted in arXiv:cond-mat/0109257). Its 180° wall on SrTiO₃'s lattice goes from −90% to +90% in 1.4 cells, against 2 to 3 (arXiv:2209.01912). BaTiO₃'s 90° wall couldn't be compared, since its unstrained tetragonal phase is unstable at 0 K. PbTiO₃'s c/a is 1.086 in the main method and 1.167 in plain r²SCAN, against 1.064 at room temperature (2 and 10% more; doi:10.1107/S2052520616005114). Fe paired with an oxygen vacancy pins walls more than Nb does, as the hardening of PZT suggests (PMC5458888).", "frame": "The wall lies in the xy plane, with the domain A above it and B below, and a step moves it upwards, so that B grows. From the non-polar parent, A's cations are shifted against its anions towards +x, and B's towards −x, and at a 90° wall both towards +z as well. A row is a line of atoms along x.", "meanings": "The binding energy is how far the lowest of the wall's places lies below the defect deep in the domain that it prefers. It's about zero or negative for a defect that repels the wall. The highest climb is the largest rise from any place to a later one as the wall passes, where steps beyond those calculated are taken to have the clean barrier.", "binding_energy_eV": {"r²SCAN+rVV10": 0.033, "r²SCAN": 0.033, "PBEsol": 0.036, "LDA": 0.038, "HSE06": 0.035}, "energy_deep_in_B_less_that_deep_in_A_eV": {"r²SCAN+rVV10": 0.0, "r²SCAN": -0.001, "PBEsol": -0.001, "LDA": -0.002, "HSE06": -0.001}, "clean_wall's_barrier_eV": {"r²SCAN+rVV10": 0.321, "r²SCAN": 0.337, "PBEsol": 0.335, "LDA": 0.378, "HSE06": 0.435}, "barrier_of_the_step_through_the_defect_upwards_and_downwards_eV": {"r²SCAN+rVV10": [0.16, 0.16], "r²SCAN": [0.168, 0.168], "PBEsol": [0.169, 0.169], "LDA": [0.192, 0.192], "HSE06": [0.216, 0.216]}, "highest_climb_to_pass_the_defect_upwards_and_downwards_eV": {"r²SCAN+rVV10": [0.354, 0.355], "r²SCAN": [0.37, 0.371], "PBEsol": [0.371, 0.372], "LDA": [0.416, 0.417], "HSE06": [0.469, 0.471]}, "agreement": "The methods agree on the sign of the defect's binding energy to the wall, and span 13% of the largest value. The methods agree on the sign of the barrier of the step through the defect, as the mean of its two directions, less the clean wall's, and span 26% of the largest value. The methods agree on the sign of the highest climb to pass the defect, in the harder direction, less the clean wall's barrier, and span 15% of the largest value.", "as_the_wall_passes": {"states": ["defect deep in A", "wall 5.8 Å below the defect", "top of band 1", "wall 1.9 Å below the defect", "top of band 2", "wall 1.9 Å above the defect", "top of band 3", "wall 5.8 Å above the defect", "defect deep in B"], "energies_eV": {"r²SCAN+rVV10": [0.0, -0.004, 0.254, -0.033, 0.126, -0.033, 0.254, -0.004, 0.0], "r²SCAN": [0.0, -0.003, 0.268, -0.034, 0.134, -0.034, 0.268, -0.004, -0.001], "PBEsol": [0.0, -0.004, 0.268, -0.037, 0.132, -0.037, 0.268, -0.004, -0.001], "LDA": [0.0, -0.004, 0.307, -0.039, 0.152, -0.039, 0.307, -0.004, -0.002], "HSE06": [0.0, -0.003, 0.354, -0.036, 0.18, -0.036, 0.353, -0.004, -0.001]}}, "in_r²SCAN+rVV10": {"clean_wall_energy_mJ_per_m2": 18, "single_domain": {"lattice_Å": {"a": 3.905, "c": 4.159}, "tensile_stress_GPa": {"a": -4.9, "c": 0.0}, "change_of_polarisation_as_the_wall_passes_by_Berry_phases_µC_per_cm2": 86.8}, "deep_in_A": {"a vacancy of O": {"distances_of_the_nearest_counter_ions_from_the_empty_site_Å": [2.22, 2.4, 2.82, 2.82, 2.82, 2.82]}, "furthest_move_of_a_host_atom": "Ti, by 0.38 Å"}, "deep_in_B": {"a vacancy of O": {"distances_of_the_nearest_counter_ions_from_the_empty_site_Å": [2.22, 2.4, 2.82, 2.82, 2.82, 2.82]}, "furthest_move_of_a_host_atom": "Ti, by 0.38 Å"}, "at_the_lowest_of_the_wall's_places": {"a vacancy of O": {"distances_of_the_nearest_counter_ions_from_the_empty_site_Å": [2.19, 2.42, 2.82, 2.82, 2.82, 2.82]}, "furthest_move_of_a_host_atom": "Ti, by 0.36 Å"}}, "from_the_last_filled_level_to_the_first_empty_one_on_the_k-mesh_deep_in_A_deep_in_B_and_at_the_lowest_place_eV": {"r²SCAN+rVV10": [2.43, 2.43, 2.42], "HSE06": [3.48, 3.48, 3.47], "with_the_walls_and_no_defect": {"r²SCAN+rVV10": 2.52, "HSE06": 3.63}}, "structure_in_r²SCAN+rVV10": {"about": "The atoms within 3.9 Å of the defect at the lowest of the wall's places, in Å from it.", "atoms": ["Ti 2.193 0.000 0.008", "Ti -2.418 0.001 0.004", "O 1.795 0.000 1.858", "O 1.861 0.000 -1.855", "O 1.927 -1.913 0.002", "O 1.928 1.914 0.002", "O -2.049 -0.001 -1.856", "Ba -0.151 1.983 -1.994", "Ba -0.151 -1.983 -1.994", "O -2.108 -0.001 1.872", "Ba -0.112 1.986 2.003", "Ba -0.112 -1.986 2.003", "O -2.097 1.907 0.008", "O -2.097 -1.909 0.008"]}, "notes_on_the_results": {"doubts": ["Deep in A the defect shifted 1 of the rows beside it by over a third of a reversal.", "Deep in B the defect shifted 1 of the rows beside it by over a third of a reversal."]}, "run_times": ["r²SCAN+rVV10 relaxation of the unit cell in our DFT code, with starts or steps proposed by the learned potential PET-MAD, and its Berry phases, 2 runs (5 atoms): 30 to 33 s each on 8 vCPUs (AMD EPYC).", "r²SCAN+rVV10 relaxations and elastic bands of a clean wall in our DFT code, with starts or steps proposed by the learned potential PET-MAD (45 atoms): 736 s on 8 vCPUs (AMD EPYC).", "r²SCAN+rVV10 single points in our DFT code, with a search for lower electronic states (45 atoms): 212 s on 8 vCPUs (AMD EPYC).", "r²SCAN+rVV10 relaxations and elastic bands of the clean wall in the defect's cell, in our DFT code, with starts or steps proposed by the learned potential PET-MAD (180 atoms): 3,442 s on 16 vCPUs (AMD EPYC).", "r²SCAN+rVV10 relaxations of the defect with the wall at one place, in our DFT code, with starts or steps proposed by the learned potential PET-MAD, 6 runs (179 atoms): 283 to 402 s each on 16 vCPUs (AMD EPYC).", "r²SCAN+rVV10 relaxations in our DFT code, where the defect's forms at the wall's places differed, from each other's: 6 s on 16 vCPUs (AMD EPYC).", "r²SCAN+rVV10 elastic bands of one step of the wall, in our DFT code, with starts or steps proposed by the learned potential PET-MAD, 3 runs (179 atoms): 753 to 1,094 s each on 16 vCPUs (AMD EPYC, Intel Xeon).", "r²SCAN+rVV10 single points in our DFT code, with a search for lower electronic states, 2 runs (179 to 180 atoms): 2,652 to 3,119 s each on 16 vCPUs (Intel Xeon, Intel Xeon 6975P-C).", "r²SCAN single points in our DFT code, with a search for lower electronic states, 2 runs (179 to 180 atoms): 2,576 to 3,323 s each on 16 vCPUs (AMD EPYC 9755, Intel Xeon).", "PBEsol single points in our DFT code, with a search for lower electronic states, 2 runs (179 to 180 atoms): 1,127 to 1,236 s each on 16 vCPUs (Intel Xeon, Intel Xeon Platinum 8488C).", "LDA single points in our DFT code, with a search for lower electronic states, 2 runs (179 to 180 atoms): 327 to 886 s each on 16 vCPUs (AMD EPYC, Intel Xeon 6975P-C).", "HSE06 single points in our DFT code, with a search for lower electronic states, 2 runs (179 to 180 atoms): 205 to 367 s each on one H100."]}